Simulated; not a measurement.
{"formula": "Ba3Pd9Sn2", "space_group": "Immm", "property": "relaxed structure and formation energy", "method": {"name": "r²SCAN", "program": "dft", "known_error": "On alloys and other crystals with few anions or none in our tests, it missed measured formation enthalpies by 0.05 eV per atom and volumes by 1.5% on average. Its competing phases and elements may have used any of our builds. Put on one zero, their energies agreed within 0.13 meV per atom in nine of ten, but about one magnetic run in fifty ended in another state."}, "notes": ["The values with spin–orbit coupling rest on a further run, with no atom moved. All the others leave it out.", "The hull is built from a list of measured and predicted phases of these elements, in the same method. Most of those were relaxed by a learned potential and then loosely by DFT, which in a few left the potential's cell as it was.", "In our tests the cohesive energies of 22 transition metals missed by 0.4 eV per atom on average, and a compound carries its elements' errors in proportion.", "The states at the Fermi level are averaged over about 0.1 eV.", "A label such as Ba1 counts that element's sites, in the structure's order.", "The formation energy is relative to bcc Ba, fcc Pd (ferromagnetic in r²SCAN, unlike the real metal; the moments lower that metal by about 10 meV per Pd atom) and grey Sn.", "Our list of phases has no other structure of this formula, so none was compared.", "r²SCAN puts grey tin, the reference for Sn, about 0.1 eV per atom too far below white tin, the metal (against the real difference in Mehl et al., arXiv:2010.07168). So a metal's formation energy can be about 0.1 eV too high for each Sn atom, as our fit to measured intermetallics also finds, with a wide scatter. That changes its energy above the hull only where elemental Sn is a competing phase."], "values": {"formation_energy_eV_per_atom": -0.551, "energy_above_hull_meV_per_atom": 86, "cohesive_energy_eV_per_atom": 4.09, "band_gap_eV": 0.0, "states_at_fermi_level_per_eV_per_atom": 0.34, "unenhanced_sommerfeld_coefficient_mJ_per_K2_per_mol_of_atoms": 0.8, "density_g_per_cm3": 8.24, "volume_Å3_per_atom": 23.13, "magnetic_order": "none", "formation_energy_with_spin_orbit_eV_per_atom": -0.546, "band_gap_with_spin_orbit_eV": 0.0, "states_at_fermi_level_with_spin_orbit_per_eV_per_atom": 0.35, "dimensions_of_bonding": 3, "is_polar": false, "nearest_neighbours_Å": {"Pd–Sn": 2.66, "Pd–Pd": 2.67, "Ba–Pd": 3.15}, "neighbours": {"Ba1": "12 Pd (4 at 3.24 and 8 at 4.12 Å), 4 Sn at 3.87 Å and 2 Ba at 4.02 Å", "Ba2": "14 Pd at 3.15 to 3.89 Å, 2 Sn at 3.55 Å and 1 Ba at 4.02 Å", "Pd1": "4 Pd at 2.80 Å, 4 Sn at 3.10 Å and 4 Ba at 3.60 Å", "Pd2": "2 Sn at 2.66 Å, 5 Pd at 2.67 to 2.87 Å and 3 Ba (1 at 3.24 and 2 at 3.56 Å)", "Pd3": "5 Pd (2 at 2.67, 1 at 2.71 and 2 at 2.82 Å), 1 Sn at 2.88 Å and 5 Ba (1 at 3.15, 2 at 3.37 and 2 at 4.12 Å)", "Sn": "8 Pd (4 at 2.66, 2 at 2.88 and 2 at 3.10 Å) and 4 Ba (2 at 3.55 and 2 at 3.87 Å)"}, "lowest_mixture_of_other_formulas": [{"formula": "BaPd2", "space_group": "Fd-3m", "share_of_atoms": 0.429, "formation_energy_eV_per_atom": -0.648, "structure_is_from": "the Materials Project"}, {"formula": "Pd3Sn", "space_group": "Pm-3m", "share_of_atoms": 0.286, "formation_energy_eV_per_atom": -0.5, "structure_is_from": "the Materials Project"}, {"formula": "BaPd2Sn", "space_group": "Pmmn", "share_of_atoms": 0.286, "formation_energy_eV_per_atom": -0.755, "structure_is_from": "Alexandria"}], "energy_above_that_mixture_meV_per_atom": 86}, "structure": {"cell": {"a": 4.455, "b": 10.621, "c": 13.687}, "sites": [["Ba", "2a", 0, 0, 0], ["Ba", "4i", 0, 0, 0.2934], ["Pd", "2d", 0.5, 0, 0.5], ["Pd", "8l", 0, 0.2738, 0.1047], ["Pd", "8l", 0, 0.296, 0.3021], ["Sn", "4h", 0, 0.2024, 0.5]], "relaxed_in": "r²SCAN", "before_relaxation": {"source": "a calculated one from the Alexandria database", "space_group": "Immm", "cell": {"a": 4.485, "b": 10.766, "c": 13.817}, "sites": [["Ba", "2a", 0, 0, 0], ["Ba", "4i", 0, 0, 0.2946], ["Pd", "2d", 0.5, 0, 0.5], ["Pd", "8l", 0, 0.275, 0.105], ["Pd", "8l", 0, 0.2982, 0.3026], ["Sn", "4h", 0, 0.2024, 0.5]]}}, "notes_on_the_results": {"notes": ["DFT reaches this structure both by itself and after a learned potential has taken the relaxation's first steps. No distortion of lower symmetry was looked for, except any that an order of spins or orbitals brings, so the crystal may be unstable against one.", "No lower state came from starting with parallel spins."]}, "run_times": {"relaxation_and_ground_state": ["The learned potential PET-MAD, first guess at the structure, which DFT may not use (14 atoms): 9 s on 4 vCPUs (AMD EPYC).", "r²SCAN single point, 5 runs (14 atoms): from 16 s (45 k-points, spin-polarised) to 57 s (96 k-points, spin-polarised, light settings) on 4 vCPUs (Intel Xeon), summing to 3.0 min.", "r²SCAN single point (14 atoms, 288 k-points): 37 s on 16 vCPUs (Intel Xeon).", "r²SCAN relaxation, 2 runs (14 atoms): 18 s (48 k-points, 4 steps) and 20 s (135 k-points, 6 steps) on 16 vCPUs (Intel Xeon).", "r²SCAN single point with band energies (14 atoms, 135 k-points, bands at 148 k-points): 52 s on 16 vCPUs (Intel Xeon).", "r²SCAN single point with density of states (14 atoms, 81 k-points, 648-point k-mesh for the density of states): 26 s on 16 vCPUs (Intel Xeon).", "r²SCAN+SOC single point with density of states (14 atoms, 81 k-points, 648-point k-mesh for the density of states): 32 s on 16 vCPUs (AMD EPYC).", "Together these used 62 vCPU-minutes."]}}